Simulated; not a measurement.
{"material": "amorphous SiO₂/largely crystalline HfO₂ with an oxide layer of 75% C and 25% Ag", "family": "dipole layers between amorphous silica and largely crystalline hafnia", "design": {"dopant": "C", "codopant": "Ag", "share": 25}, "added_cations_1e14_per_cm2": {"Ag": 1.81, "C": 5.44}, "method": "Learned potentials made this structure. NEP89 quenched the two films, and PET-MAD relaxed them, and then, with every mass set to 25 u, melted the middle of the stack at 5000 K, held it at 3200 K for 4.5 ps, cooled it to 1400 K in 9 ps and then to 100 K, and relaxed it. r²SCAN at 500 eV (PAW, Γ point, dipole correction) then relaxed it for up to 12 steps, towards 0.12 eV/Å. Atoms tagged 0 stayed where the potentials put them, and those tagged 2 moved as one body. The undoped stacks' and crystalline oxides' values were calculated beforehand in the DFT code, with the same PAW files. A threshold shift is the vacuum step of a blank, which is the same stack with a layer of HfO₂, less this stack's. In trials with C alone, no chain of bonds joined the silica to the hafnia in 12 of 16 cells. The shift of such a cell is that of two separate faces with the oxide between them, and not of a bonded gate stack. About half of the carbon was free CO₂.", "check_against_measurements": "This method missed its check: for six elements, differences between mean shifts were 0.32 V off, where 0.25 was allowed and predicting no change gives 0.44. That supports a large change's direction, and not its size. The other quantities are unchecked. No measured shift was compared for Ag. No measured shift was compared for C.", "limits": "There is no silicon channel, gate metal or fixed charge, and the layer was put at the interface by hand. The potentials have no explicit long-range electrostatics. PET-MAD's energies favour large dipoles more than r²SCAN's do, so it probably exaggerates differences between layers. The slab's free faces can set its gap. The melt's height is fixed by an assumed volume for each oxide, which the added thickness mostly repeats.", "note": "This is one small glass. Its step scatters from glass to glass by 0.6 to 1.2 V, depending on the layer, so only the mean of many is a prediction. A state's shares are as the DFT code divides it among the atoms, and another division would give other shares.", "zero_of_the_shifts": "The blank only adds HfO₂ to HfO₂, which should shift nothing, yet its vacuum step lies 0.26 ± 0.05 V from that of the stack with no layer, for an unknown cause. So the zero of these shifts is unsure by about that much, and those from the blank were mostly more negative than the measured ones.", "threshold_shift_of_all_cells_V": {"mean": -0.97, "standard_error": 0.121, "cells": 117, "mean_from_the_stack_with_no_layer": -0.696}, "r2SCAN": {"vacuum_step_hafnia_less_silica_eV": 1.524, "slab_gap_eV": 1.665, "highest_filled_state_shares": {"O": 0.95, "Si": 0.0, "Hf": 0.05, "C": 0.0, "Ag": 0.0}, "lowest_empty_state_shares": {"O": 0.51, "Si": 0.36, "Hf": 0.0, "C": 0.01, "Ag": 0.12}, "threshold_shift_V": -2.814, "largest_force_left_eV_per_angstrom": 0.571, "dopants": {"Ag": {"effective_coordination_number": 3.47, "oxygen_bond_angstrom": 2.374, "share_of_its_oxygens_on_Si": 0.62, "share_of_its_oxygens_on_Hf": 0.12}, "C": {"effective_coordination_number": 2.0, "oxygen_bond_angstrom": 1.161, "share_of_its_oxygens_on_Si": 0.0, "share_of_its_oxygens_on_Hf": 0.0}}, "Si_O_Si_bridges": 47, "oxygens_on_one_Si": 2, "O_O_bonds": 0}, "structure_from_the_learned_potentials": {"cell_angstrom": [10.5, 10.5, 30.0], "elements": "O O O Si O Si Si Si Si O O O Si O O Si O O Si O Si O O Si O Si O Si O Si O O O O O Si O O Si O Si O O O O O O Si O O O O O O O Si O Si Si Si Si O Si O O O O O Si O O O O Hf O Hf Hf O O O O O O O O O Hf Hf O O O Hf O Hf O O O O Hf O Hf O O O Hf O Hf Hf O O O O Hf Hf Hf O Hf Hf O Hf O O O Hf Hf Hf O O O Hf O Hf O O O O O O O O Hf O O O C O C O O O C O C O O O O O Ag O O C O Ag C", "tags": "101001111001011111000011000010001111110101010010000100011110101101010100221221221222211121211122222122112111212212211112111122121221112121111222111111111111111111111", "positions_angstrom": [[2.782, 5.098, 10.505], [8.64, 5.703, 7.67], [2.339, 9.775, 9.224], [5.654, 4.928, 6.86], [6.681, 10.021, 8.969], [6.115, 1.026, 9.301], [5.226, 2.836, 13.344], [4.027, 5.329, 11.563], [1.569, 4.782, 9.447], [6.353, 4.644, 8.306], [8.553, 8.902, 7.552], [1.6, 2.37, 12.546], [1.719, 0.686, 8.651], [8.228, 0.72, 12.148], [9.16, 6.071, 11.747], [9.3, 10.16, 11.54], [4.845, 0.73, 10.297], [0.297, 0.073, 11.942], [2.967, 1.622, 6.082], [2.766, 3.223, 5.771], [8.082, 9.222, 9.049], [2.188, 3.916, 8.14], [8.014, 7.797, 9.859], [1.515, 1.135, 11.625], [8.873, 7.211, 5.523], [7.969, 4.474, 8.517], [9.904, 9.843, 5.511], [2.728, 4.519, 6.724], [4.309, 4.066, 12.587], [0.227, 0.651, 6.052], [0.451, 7.987, 6.892], [4.494, 1.259, 5.588], [9.071, 3.191, 11.862], [9.14, 10.125, 9.909], [8.199, 4.596, 10.042], [3.277, 8.539, 9.162], [1.418, 1.495, 9.998], [6.744, 7.49, 12.082], [8.563, 2.838, 6.129], [2.776, 0.048, 11.773], [8.208, 5.837, 6.099], [7.138, 1.973, 10.162], [2.876, 1.287, 7.676], [4.698, 1.341, 12.906], [8.455, 3.114, 7.742], [5.592, 3.574, 5.995], [6.679, 2.917, 12.637], [9.53, 8.482, 6.338], [0.432, 0.506, 7.667], [6.58, 5.996, 6.052], [1.726, 0.815, 5.389], [3.803, 6.833, 12.378], [4.114, 5.325, 6.986], [0.811, 6.047, 8.678], [7.326, 1.817, 5.713], [8.226, 7.415, 11.447], [4.945, 9.199, 12.158], [4.408, 0.191, 11.8], [5.169, 7.575, 11.56], [1.43, 6.865, 7.426], [7.766, 2.217, 11.687], [1.761, 5.754, 6.275], [9.407, 4.577, 11.09], [0.341, 4.299, 10.383], [8.563, 4.352, 5.443], [5.305, 5.969, 10.829], [5.712, 1.647, 7.827], [4.501, 8.163, 10.003], [5.797, 2.002, 6.256], [9.082, 8.651, 12.107], [2.737, 7.598, 8.057], [9.898, 2.016, 5.748], [8.162, 3.092, 22.797], [9.636, 10.091, 24.182], [3.752, 5.64, 15.337], [9.638, 3.091, 24.182], [1.799, 8.34, 23.079], [6.765, 8.371, 21.024], [0.432, 4.839, 24.549], [2.912, 6.59, 22.794], [9.598, 4.604, 19.973], [5.633, 6.592, 22.6], [8.491, 1.342, 24.61], [3.24, 4.841, 24.608], [8.16, 6.594, 22.798], [9.827, 7.132, 14.821], [7.877, 1.077, 19.083], [6.016, 2.881, 16.962], [0.431, 8.341, 24.552], [6.881, 4.594, 17.193], [5.632, 10.091, 22.601], [5.338, 10.036, 20.459], [6.888, 4.933, 20.916], [0.185, 6.465, 20.287], [0.385, 3.09, 22.594], [5.68, 1.34, 24.557], [2.914, 3.091, 22.793], [8.491, 8.343, 24.611], [4.386, 3.09, 24.184], [7.104, 3.067, 19.203], [7.049, 1.342, 23.086], [3.238, 1.342, 24.607], [6.766, 1.159, 20.871], [7.392, 1.535, 17.178], [7.051, 4.842, 23.084], [1.573, 2.833, 18.85], [5.363, 6.421, 20.565], [2.586, 8.515, 19.303], [0.383, 10.09, 22.595], [9.575, 1.553, 20.211], [0.383, 6.591, 22.595], [8.492, 4.844, 24.609], [8.036, 8.306, 19.432], [7.047, 8.342, 23.087], [1.801, 4.839, 23.079], [1.573, 1.301, 20.966], [5.455, 3.07, 20.407], [2.868, 1.373, 19.256], [1.422, 4.899, 21.002], [4.383, 10.09, 24.185], [1.578, 8.517, 20.973], [1.455, 10.2, 18.932], [4.393, 4.752, 20.259], [7.808, 5.058, 18.95], [1.8, 1.341, 23.078], [9.636, 6.591, 24.182], [9.108, 6.695, 18.791], [5.68, 4.84, 24.554], [9.585, 8.275, 20.746], [4.384, 6.59, 24.184], [5.635, 3.09, 22.6], [0.085, 10.174, 20.433], [1.489, 6.932, 18.864], [5.895, 6.266, 14.717], [3.238, 8.341, 24.606], [4.24, 8.11, 20.404], [0.431, 1.342, 24.549], [9.159, 9.949, 18.92], [6.655, 9.891, 18.954], [4.605, 2.496, 18.404], [0.448, 3.158, 20.426], [2.911, 10.091, 22.794], [8.16, 10.092, 22.798], [5.679, 8.341, 24.559], [9.351, 1.075, 15.362], [7.935, 8.405, 15.245], [8.878, 7.77, 15.032], [5.126, 10.339, 16.072], [6.572, 6.721, 18.997], [1.186, 4.559, 16.005], [4.832, 5.951, 15.034], [2.1, 9.882, 14.894], [2.159, 0.366, 15.502], [4.239, 1.42, 20.749], [9.721, 4.159, 17.16], [8.928, 1.997, 14.804], [5.274, 2.983, 14.948], [2.243, 1.342, 16.121], [2.282, 3.547, 14.175], [9.831, 0.159, 15.893], [3.937, 10.122, 18.92], [0.208, 4.362, 16.599], [4.401, 8.286, 16.866], [2.211, 8.445, 12.739], [4.79, 9.318, 16.496]]}, "structure_after_r2SCAN": {"cell_angstrom": [10.5, 10.5, 30.0], "elements": "O O O Si O Si Si Si Si O O O Si O O Si O O Si O Si O O Si O Si O Si O Si O O O O O Si O O Si O Si O O O O O O Si O O O O O O O Si O Si Si Si Si O Si O O O O O Si O O O O Hf O Hf Hf O O O O O O O O O Hf Hf O O O Hf O Hf O O O O Hf O Hf O O O Hf O Hf Hf O O O O Hf Hf Hf O Hf Hf O Hf O O O Hf Hf Hf O O O Hf O Hf O O O O O O O O Hf O O O C O C O O O C O C O O O O O Ag O O C O Ag C", "tags": "101001111001011111000011000010001111110101010010000100011110101101010100221221221222211121211122222122112111212212211112111122121221112121111222111111111111111111111", "positions_angstrom": [[2.777, 5.243, 10.377], [8.64, 5.703, 7.67], [2.285, 9.752, 9.185], [5.654, 4.928, 6.86], [6.681, 10.021, 8.969], [6.081, 1.006, 9.288], [5.108, 2.864, 13.042], [4.07, 5.385, 11.357], [1.557, 4.791, 9.427], [6.353, 4.644, 8.306], [8.553, 8.902, 7.552], [1.728, 2.34, 12.558], [1.719, 0.686, 8.651], [8.177, 0.714, 12.136], [9.182, 6.065, 11.732], [9.286, 10.18, 11.539], [4.749, 0.659, 10.16], [0.248, 0.166, 11.935], [2.967, 1.622, 6.082], [2.766, 3.223, 5.771], [8.082, 9.222, 9.049], [2.188, 3.916, 8.14], [8.042, 7.794, 9.845], [1.536, 1.119, 11.63], [8.873, 7.211, 5.523], [7.969, 4.474, 8.517], [9.904, 9.843, 5.511], [2.728, 4.519, 6.724], [4.315, 4.0, 12.133], [0.227, 0.651, 6.052], [0.451, 7.987, 6.892], [4.494, 1.259, 5.588], [9.067, 3.158, 11.806], [9.129, 10.138, 9.901], [8.218, 4.599, 10.032], [3.283, 8.568, 9.13], [1.445, 1.498, 9.996], [6.764, 7.459, 12.037], [8.563, 2.838, 6.129], [2.747, -0.039, 11.747], [8.208, 5.837, 6.099], [7.061, 1.968, 10.173], [2.876, 1.287, 7.676], [4.745, 1.321, 12.68], [8.455, 3.114, 7.742], [5.592, 3.574, 5.995], [6.672, 2.956, 12.625], [9.53, 8.482, 6.338], [0.432, 0.506, 7.667], [6.58, 5.996, 6.052], [1.726, 0.815, 5.389], [3.89, 6.818, 12.272], [4.114, 5.325, 6.986], [0.811, 6.047, 8.678], [7.326, 1.817, 5.713], [8.259, 7.418, 11.44], [4.977, 9.187, 12.089], [4.369, 0.136, 11.683], [5.221, 7.588, 11.462], [1.43, 6.865, 7.426], [7.733, 2.216, 11.683], [1.761, 5.754, 6.275], [9.419, 4.566, 11.089], [0.36, 4.292, 10.389], [8.563, 4.352, 5.443], [5.338, 6.047, 10.628], [5.712, 1.647, 7.827], [4.544, 8.242, 9.924], [5.797, 2.002, 6.256], [9.086, 8.668, 12.088], [2.737, 7.598, 8.057], [9.898, 2.016, 5.748], [7.439, 3.35, 22.115], [8.912, 10.349, 23.5], [3.814, 5.737, 15.406], [8.914, 3.349, 23.5], [1.075, 8.599, 22.397], [6.048, 8.625, 20.332], [-0.292, 5.097, 23.867], [2.188, 6.849, 22.112], [8.907, 4.833, 19.294], [4.909, 6.851, 21.918], [7.767, 1.6, 23.928], [2.516, 5.099, 23.926], [7.437, 6.852, 22.116], [9.232, 7.503, 15.183], [7.216, 1.325, 18.484], [5.498, 3.14, 16.537], [-0.292, 8.6, 23.87], [6.412, 4.863, 16.522], [4.908, 10.349, 21.919], [4.628, 10.295, 19.792], [6.174, 5.189, 20.246], [-0.49, 6.741, 19.618], [-0.338, 3.348, 21.912], [4.956, 1.599, 23.875], [2.19, 3.349, 22.112], [7.768, 8.601, 23.929], [3.662, 3.348, 23.502], [6.357, 3.329, 18.527], [6.326, 1.6, 22.404], [2.515, 1.6, 23.925], [6.049, 1.438, 20.214], [6.864, 1.774, 16.551], [6.327, 5.1, 22.402], [0.871, 3.073, 18.136], [4.66, 6.692, 19.89], [1.883, 8.754, 18.613], [-0.341, 10.348, 21.913], [8.889, 1.818, 19.57], [-0.34, 6.85, 21.913], [7.769, 5.102, 23.927], [7.333, 8.573, 18.746], [6.324, 8.601, 22.405], [1.077, 5.098, 22.397], [0.874, 1.553, 20.269], [4.71, 3.331, 19.775], [2.164, 1.617, 18.579], [0.723, 5.162, 20.306], [3.659, 10.349, 23.503], [0.861, 8.736, 20.271], [0.748, 10.43, 18.236], [3.683, 5.024, 19.586], [7.145, 5.335, 18.344], [1.076, 1.6, 22.396], [8.913, 6.85, 23.5], [8.44, 6.95, 18.157], [4.957, 5.099, 23.872], [8.87, 8.545, 20.068], [3.66, 6.848, 23.502], [4.912, 3.348, 21.918], [-0.606, 10.421, 19.765], [0.787, 7.187, 18.145], [5.706, 6.844, 14.666], [2.515, 8.599, 23.924], [3.53, 8.372, 19.716], [-0.292, 1.6, 23.868], [8.478, 10.22, 18.27], [5.954, 10.173, 18.3], [3.912, 2.748, 17.77], [-0.229, 3.417, 19.747], [2.187, 10.35, 22.112], [7.436, 10.35, 22.116], [4.956, 8.599, 23.877], [9.086, 1.48, 15.0], [7.412, 8.591, 16.126], [8.33, 8.032, 15.668], [4.59, 10.319, 15.586], [5.881, 6.975, 18.318], [1.02, 5.031, 15.5], [4.795, 6.267, 15.074], [1.508, 9.65, 14.911], [1.592, 0.224, 15.357], [3.517, 1.664, 20.084], [9.437, 4.754, 16.477], [8.863, 2.545, 14.6], [4.773, 3.134, 14.576], [1.718, 1.287, 15.797], [2.385, 3.45, 14.322], [9.379, 0.41, 15.353], [3.238, 10.378, 18.212], [-0.009, 4.88, 16.029], [3.751, 8.359, 16.512], [2.608, 8.408, 13.233], [4.201, 9.369, 16.122]]}, "run_times": ["melt and quench of 2 cells with the learned potential PET-MAD, 64 runs (165 atoms): 2,186 to 5,695 s each on 4 vCPUs (AMD EPYC, Intel Xeon).", "r²SCAN relaxation, 126 runs (165 atoms): 220 to 1,682 s each on 16 vCPUs (AMD EPYC, Intel Xeon).", "HSE06 single point, 4 runs (165 atoms): 579 to 944 s each on 16 vCPUs (AMD EPYC, Intel Xeon)."]}